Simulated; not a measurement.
{"formula": "MgZn3Se4", "space_group": "P-43m", "property": "a dopant's or impurity's charge states, levels and formation energy", "of": {"defect": "Sn on Zn's site"}, "series": ["Guests on Zn's site in MgZn3Se4 (P-43m)", "Sn on Zn's site in different crystals"], "results": {"r²SCAN": {"method": {"name": "r²SCAN supercell at one k-point, searched from several starting structures in PBEsol, corrected for its size, and set against HSE06's band edges, with the energies of the states that are stable or nearly so from a larger supercell of 96 atoms", "program": "VASP 6.6.1 for the supercells and the alignment of the band edges, and our DFT code for the host's permittivities, gap in HSE06 and competing phases, with our own scripts for the search, the relaxations and the size correction", "known_error": "As it's run here, against 16 measured levels of s and p elements on a site (12 in Si or Ge), this method was 0.09 eV off on average, or 7% of the gap (34% at worst), where guessing mid-gap is 31% off. That passed our mark. It gave no value for 2 more. The tests of the method as it's run here weren't blind: the calculation, and our rules for which values count, were refined after results on those cases had been seen, though nothing was fitted to them. Formation energies were checked only for 8 interstitial 3d metals in Si, and were 0.43 eV (16%) from measured ones on average, and mostly too low.", "formation_energies": "They are VASP's, all shifted by under 0.01 eV, which is our DFT code's difference from it on single points at a charge of +1, each with its own elements. That is because VASP's PAW files here are lighter."}, "values": {"host_band_gap_in_HSE06_eV": 2.64, "stable_charges": [2, 1, 0], "transition_levels": [{"charges": "+2/+1", "above_valence_band_eV": 1.16, "below_conduction_band_eV": 1.48}, {"charges": "+1/0", "above_valence_band_eV": 1.56, "below_conduction_band_eV": 1.08}], "formation_energy_with_fermi_level_at_valence_band_top_eV": {"+2": -1.35, "+1": -0.19, "0": 1.37, "-1": 4.58, "-2": 7.52}, "formation_energy_with_fermi_level_in_mid_gap_eV": 1.13, "growth_for_these_energies": {"favours_the_defect": "most", "chemical_potentials_from_elements_at_0_K_eV": {"Sn": 0.0, "Zn": -0.79}, "in_equilibrium_with": ["the phases into which the crystal would decompose, in its place", "solid SnSe from the Materials Project", "solid ZnSe from the Materials Project"]}, "unpaired_electrons": {"+2": 0, "+1": 1, "0": 0}}, "bader_charges": {"method": "Bader's partition of r²SCAN's density in our DFT code, on VASP's structures and spins, in units of e. They are usually much smaller than formal charges.", "by_the_cell's_charge": {"+2": {"guest": 1.34, "atom_that_it_replaces": 0.84, "nearest_neighbours": [{"element": "Se", "count": 4, "mean_charge": -0.9, "in_the_perfect_crystal": -1.04}]}, "+1": {"guest": 1.07, "atom_that_it_replaces": 0.84, "nearest_neighbours": [{"element": "Se", "count": 4, "mean_charge": -0.97, "in_the_perfect_crystal": -1.04}]}, "0": {"guest": 0.91, "atom_that_it_replaces": 0.84, "nearest_neighbours": [{"element": "Se", "count": 4, "mean_charge": -1.06, "in_the_perfect_crystal": -1.04}]}}}, "second_code": {"method": "Our DFT code repeated the stable states in r²SCAN as single points on VASP's structures and spins, with its own PAW files and its own energies of the elements. It then searched each for a lower electronic state, with the spin free and the atoms held. The structures, the band edges, any change in a larger supercell and any hydrogen-like estimate are taken from the first calculation, so those aren't checked.", "levels_above_valence_band": {"(+2/+1)": {"VASP_eV": 1.16, "dft_eV": 1.18, "difference_as_percent_of_the_gap": 0.8}, "(+1/0)": {"VASP_eV": 1.56, "dft_eV": 1.57, "difference_as_percent_of_the_gap": 0.3}}, "formation_energy_from_the_elements_in_mid_gap": {"VASP_eV": 1.93, "dft_eV": 1.93, "difference_as_percent": 0.1}, "search_by_charge": {"+2": "It found no state more than 0.05 eV lower.", "+1": "It found no state more than 0.05 eV lower.", "0": "It found no state more than 0.05 eV lower."}}, "g0w0": {"method": "Our DFT code ran G₀W₀ from r²SCAN, without spin–orbit coupling, on the host's own cell, with a k-mesh of 3×3×3, and on the defect's closed shells, with the supercell's 48 sites and one k-point. A closed shell's quasiparticle gives the level with the atoms held, and our own code corrects that for the cell's size, taking its charge as a point. VASP's energy of the relaxation that follows is added where an electron leaves, and subtracted where one arrives. A level that takes several electrons at once is the mean of its steps. These levels weren't converged in the cell's size or checked against measurements, and a d or f level can depend strongly on the functional from which G₀W₀ starts.", "host's_gap_eV": 3.07, "levels": {"(+2/+1)": {"r²SCAN's_level_as_percent_of_HSE06's_gap": 44, "G₀W₀'s_level_above_its_valence_band_eV": 1.45, "as_percent_of_its_gap": 47, "steps": [{"from_charge": 2, "to_charge": 1, "change_in_a_larger_supercell_eV": -0.01}]}, "(+1/0)": {"r²SCAN's_level_as_percent_of_HSE06's_gap": 59, "G₀W₀'s_level_above_its_valence_band_eV": 1.74, "as_percent_of_its_gap": 57, "steps": [{"from_charge": 0, "to_charge": 1}]}}}}, "HSE06": {"method": {"name": "HSE06 supercell at one k-point, with the atoms relaxed from where r²SCAN left them after a search in PBEsol, and corrected for its size, with r²SCAN's changes of energy in a larger supercell of 96 atoms", "program": "Our DFT code, after the semilocal runs in VASP 6.6.1, with our own scripts for the search, the relaxations and the size correction", "known_error": "As it's run here, against 18 measured levels of s and p elements on a site (13 in Si or Ge), this method was 0.08 eV off on average, or 9% of the gap (36% at worst), and mostly too high, where guessing mid-gap is 32% off. That passed our mark. The tests of the method as it's run here weren't blind: the calculation, and our rules for which values count, were refined after results on those cases had been seen, though nothing was fitted to them."}, "values": {"host_band_gap_eV": 2.64, "stable_charges": [2, 1, 0], "transition_levels": [{"charges": "+2/+1", "above_valence_band_eV": 1.28, "below_conduction_band_eV": 1.36}, {"charges": "+1/0", "above_valence_band_eV": 1.59, "below_conduction_band_eV": 1.05}], "capture_of_a_carrier": {"charge_before": 2, "captures": "electron", "zero_phonon_line_eV": 1.36, "mean_phonon_energy_meV": 25, "huang_rhys_factor": 22.3, "classical_barrier_to_nonradiative_capture_eV": 0.28, "emission_peak_if_radiative_eV": 0.8, "emission_width_at_300_K_eV": 0.42}}}, "DD-RSH-CAM": {"method": {"name": "DD-RSH-CAM supercell at one k-point, with the atoms relaxed from where r²SCAN left them after a search in PBEsol, and corrected for its size, with r²SCAN's changes of energy in a larger supercell of 96 atoms", "program": "Our DFT code, after the semilocal runs in VASP 6.6.1, with our own scripts for the search, the relaxations and the size correction", "known_error": "As it's run here, against 16 measured levels of s and p elements on a site (13 in Si or Ge), this method was 0.10 eV off on average, or 10% of the gap (42% at worst), and mostly too high, where guessing mid-gap is 31% off. That passed our mark. It gave no value for 2 more. The tests of the method as it's run here weren't blind: the calculation, and our rules for which values count, were refined after results on those cases had been seen, though nothing was fitted to them."}, "values": {"host_band_gap_eV": 3.37, "stable_charges": [2, 1, 0], "transition_levels": [{"charges": "+2/+1", "above_valence_band_eV": 1.72, "below_conduction_band_eV": 1.65}, {"charges": "+1/0", "above_valence_band_eV": 2.03, "below_conduction_band_eV": 1.34}], "capture_of_a_carrier": {"charge_before": 1, "captures": "hole", "zero_phonon_line_eV": 1.72, "mean_phonon_energy_meV": 23, "huang_rhys_factor": 25.8, "classical_barrier_to_nonradiative_capture_eV": 0.56, "emission_peak_if_radiative_eV": 1.14, "emission_width_at_300_K_eV": 0.42}}}}, "formation_energy_from_the_elements_in_mid_gap": {"about": "The guest comes from its element at 0 K, and any atom that it replaces returns to its own, so no compound limits their chemical potentials. The Fermi level is in the middle of HSE06's gap, and each method has its own lowest charge there. The elements have r²SCAN's structures and magnetic orders in each method, but for weak moments and moves worth under 0.05 eV, and any change that r²SCAN found in a larger supercell is added in each. Unless it's noted otherwise, the r²SCAN and rev-vdW-DF2 values are VASP's, shifted by our DFT code's difference from it on single points in r²SCAN. The HSE06 value comes from the same code and supercells as its levels, with no dispersion forces. The rev-vdW-DF2 value comes from single points in VASP on r²SCAN's structures and spins, at each charge within 0.5 eV of the lowest in r²SCAN. HSE06's and rev-vdW-DF2's formation energies haven't been checked against measurements.", "r²SCAN": {"program": "VASP, shifted towards our DFT code", "charge": 1, "energy_eV": 1.93}, "HSE06": {"program": "our DFT code", "charge": 1, "energy_eV": 2.09, "by_charge_with_fermi_level_at_valence_band_top_eV": {"+2": -0.51, "+1": 0.77, "0": 2.36}}, "rev-vdW-DF2": {"program": "VASP, shifted towards our DFT code", "charge": 1, "energy_eV": 1.66}, "agreement": {"on_the_sign": "they agree", "spread_eV": 0.43, "spread_as_percent_of_the_mean_size": 23}}, "explaining_quantities": {"about": "These are for the first supercell, and the charges that came out stable, except those whose energy is only an estimate. Each functional relaxes from the last one's structure, and stops once it's predicted to gain under 8 meV more (16 in r²SCAN, after its first step), so distances may be a few hundredths of an Å off its own minimum, or still the last one's. One k-point can split bonds that should be equal, by as much as 6% for a soft centre in a narrow gap, and so a splitting of that size doesn't show a real distortion. A guest's move off its site may be false too. Orbitals are Kohn–Sham ones at the supercell's one k-point, which misses the band edges, and count from that functional's own valence-band top with no correction for the cell's charge, so they aren't transition levels. The nearest atoms needn't all be bonded.", "host_band_edges_on_r²SCAN's_structure_with_the_mean_potentials_aligned": {"r²SCAN": {"valence_band_top_eV": 0.0, "conduction_band_bottom_eV": 2.12}, "HSE06": {"valence_band_top_eV": -0.35, "conduction_band_bottom_eV": 2.29}}, "host_static_permittivity_in_r²SCAN_principal_values": [8.8, 8.8, 8.8], "r²SCAN": {"moments_and_shares": "within VASP's atomic spheres", "nearest_atoms_of_the_replaced_atom_Å": {"Se": [2.46, 2.46, 2.47, 2.47]}, "by_charge": {"+2": {"nearest_atoms_Å": {"Se": [2.55, 2.55, 2.55, 2.56]}, "guest_off_its_site_Å": 0.01, "largest_move_of_a_host_atom_Å": 0.13, "the_cell's_moment_μB": 0, "highest_filled_orbital": {"eV": -0.53, "percent_on_the_guest": 0}, "lowest_empty_orbital": {"eV": 1.66, "percent_on_the_guest": 31}}, "+1": {"no_atom_moved_in_this_functional": true, "nearest_atoms_Å": {"Se": [2.71, 2.71, 2.71, 2.71]}, "guest_off_its_site_Å": 0.01, "largest_move_of_a_host_atom_Å": 0.25, "the_cell's_moment_μB": 1, "moment_on_the_guest_μB": 0.17, "highest_filled_orbital": {"eV": 1.05, "percent_on_the_guest": 27}, "lowest_empty_orbital": {"eV": 1.54, "percent_on_the_guest": 28}}, "0": {"no_atom_moved_in_this_functional": true, "nearest_atoms_Å": {"Se": [2.83, 2.83, 2.84, 2.85]}, "guest_off_its_site_Å": 0.04, "largest_move_of_a_host_atom_Å": 0.41, "the_cell's_moment_μB": 0, "highest_filled_orbital": {"eV": 1.24, "percent_on_the_guest": 25}, "lowest_empty_orbital": {"eV": 3.33, "percent_on_the_guest": 32}}}}, "HSE06": {"moments_and_shares": "Hirshfeld's and Voronoi's, in our DFT code", "nearest_atoms_of_the_replaced_atom_Å": {"Se": [2.46, 2.46, 2.47, 2.47]}, "by_charge": {"+2": {"nearest_atoms_Å": {"Se": [2.55, 2.55, 2.55, 2.56]}, "guest_off_its_site_Å": 0.0, "largest_move_of_a_host_atom_Å": 0.14, "the_cell's_moment_μB": 0, "highest_filled_orbital": {"eV": -0.57, "percent_on_the_guest": 0}, "lowest_empty_orbital": {"eV": 2.28, "percent_on_the_guest": 24}}, "+1": {"nearest_atoms_Å": {"Se": [2.67, 2.67, 2.67, 2.67]}, "guest_off_its_site_Å": 0.01, "largest_move_of_a_host_atom_Å": 0.21, "the_cell's_moment_μB": 1, "moment_on_the_guest_μB": 0.2, "highest_filled_orbital": {"eV": 1.39, "percent_on_the_guest": 22}, "lowest_empty_orbital": {"eV": 2.24, "percent_on_the_guest": 23}}, "0": {"nearest_atoms_Å": {"Se": [2.81, 2.81, 2.82, 2.83]}, "guest_off_its_site_Å": 0.04, "largest_move_of_a_host_atom_Å": 0.39, "the_cell's_moment_μB": 0, "highest_filled_orbital": {"eV": 1.41, "percent_on_the_guest": 20}, "lowest_empty_orbital": {"eV": 3.87, "percent_on_the_guest": 26}}}}, "DD-RSH-CAM": {"moments_and_shares": "Hirshfeld's and Voronoi's, in our DFT code", "nearest_atoms_of_the_replaced_atom_Å": {"Se": [2.47, 2.47, 2.47, 2.47]}, "by_charge": {"+2": {"nearest_atoms_Å": {"Se": [2.54, 2.54, 2.54, 2.54]}, "guest_off_its_site_Å": 0.0, "largest_move_of_a_host_atom_Å": 0.14, "the_cell's_moment_μB": 0, "highest_filled_orbital": {"eV": -0.56, "percent_on_the_guest": 0}, "lowest_empty_orbital": {"eV": 2.96, "percent_on_the_guest": 24}}, "+1": {"nearest_atoms_Å": {"Se": [2.68, 2.68, 2.68, 2.68]}, "guest_off_its_site_Å": 0.0, "largest_move_of_a_host_atom_Å": 0.22, "the_cell's_moment_μB": 1, "moment_on_the_guest_μB": 0.2, "highest_filled_orbital": {"eV": 1.52, "percent_on_the_guest": 23}, "lowest_empty_orbital": {"eV": 2.83, "percent_on_the_guest": 23}}, "0": {"nearest_atoms_Å": {"Se": [2.81, 2.82, 2.83, 2.83]}, "guest_off_its_site_Å": 0.04, "largest_move_of_a_host_atom_Å": 0.4, "the_cell's_moment_μB": 0, "highest_filled_orbital": {"eV": 1.58, "percent_on_the_guest": 21}, "lowest_empty_orbital": {"eV": 4.47, "percent_on_the_guest": 27}}}}}, "structure": {"host": {"relaxed_in": "r²SCAN", "relaxed_by": "our DFT code", "cell": {"a": 5.738}, "sites": [["Mg", "1a", 0, 0, 0], ["Zn", "3c", 0, 0.5, 0.5], ["Se", "4e", 0.2562, 0.2562, 0.2562]], "starting_structure": "an ordered model of a disordered alloy, made by putting other elements into a structure from the Materials Project or the Crystallography Open Database and relaxing it with the learned potential PET-OMat"}, "defect_in_r²SCAN": {"supercell_vectors_Å": [[-5.738, -5.738, 5.738], [-5.738, 5.738, 5.738], [-5.738, 0.0, -11.475]], "the_16_nearest_atoms_from_the_guest_by_charge_Å": {"+2": [["Se", -1.53, 1.44, -1.44], ["Se", 1.52, 1.44, 1.45], ["Se", 1.53, -1.45, -1.45], ["Se", -1.53, -1.45, 1.45], ["Mg", -0.06, -2.92, -2.92], ["Mg", 0.03, 2.91, -2.93], ["Mg", 0.06, -2.92, 2.92], ["Mg", -0.04, 2.92, 2.93], ["Zn", 2.93, 0.07, -2.94], ["Zn", -2.94, 0.07, 2.94], ["Zn", 2.95, 2.93, -0.06], ["Zn", -2.95, 2.93, 0.06], ["Zn", 2.93, -2.95, 0.09], ["Zn", -2.93, -2.95, -0.09], ["Zn", 2.94, -0.09, 2.95], ["Zn", -2.94, -0.09, -2.96]], "+1": [["Se", 1.61, -1.55, -1.53], ["Se", -1.62, 1.53, -1.54], ["Se", 1.62, 1.53, 1.54], ["Se", -1.62, -1.55, 1.53], ["Mg", 0.04, -2.92, 2.92], ["Mg", -0.04, -2.92, -2.93], ["Zn", 2.93, 0.02, -2.92], ["Zn", -2.94, 0.02, 2.92], ["Mg", -0.02, 2.93, 2.92], ["Mg", 0.01, 2.93, -2.93], ["Zn", -2.94, 2.93, 0.02], ["Zn", 2.94, 2.93, -0.03], ["Zn", 2.95, -0.04, 2.94], ["Zn", 2.94, -2.94, 0.04], ["Zn", -2.95, -2.94, -0.04], ["Zn", -2.95, -0.04, -2.95]], "0": [["Se", 1.65, -1.65, -1.6], ["Se", -1.68, -1.66, 1.57], ["Se", -1.69, 1.58, -1.65], ["Se", 1.71, 1.61, 1.62], ["Zn", -2.94, -0.04, 2.88], ["Mg", -0.01, 2.92, 2.91], ["Zn", -2.95, 2.9, -0.03], ["Zn", 2.93, -0.04, -2.92], ["Mg", 0.01, 2.91, -2.95], ["Zn", 2.95, 2.91, -0.02], ["Mg", 0.02, -2.96, 2.91], ["Zn", 2.96, -0.03, 2.92], ["Mg", -0.02, -2.96, -2.95], ["Zn", -2.96, -0.03, -2.97], ["Zn", 2.95, -2.98, -0.02], ["Zn", -2.96, -2.98, -0.03]]}}}, "notes": {"on all the methods": ["Charges from +2 to −4 were calculated, in a supercell of 48 atoms whose images lie 9.9 Å apart. There, at one mean-value k-point, away from Γ, VASP relaxed 51 defect structures with PBEsol, and then, with r²SCAN, the best at each charge that the defect held. A relaxation stops, often at its first step in the second functional, once it is predicted to gain under 4 meV more in the first or 8 meV in the second (16 after its first step), and that gain is counted. One that runs out of steps may have up to 50 meV left. The size correction (after Kumagai and Oba) uses a static permittivity of 8.8. Of the structures in PBEsol, 20 began from random distortions, at charges of +2, +1 and 0. Where PBEsol left other forms near the best there, the lowest few were relaxed in r²SCAN too. Last, nine in PBEsol began from the best structure of a nearby charge. That stage found no clearly lower state that is counted.", "Only the nearest neighbours are listed, so longer bonds may be left out.", "Every value leaves out spin–orbit coupling, which in r²SCAN narrows the host's gap by 0.12 eV (6%).", "The host was relaxed with its symmetry kept. On a coarser k-mesh that both codes took, VASP's gap with the supercell's PAW files differs from our DFT code's in HSE06 by −0.017 eV (−0.7%), and in DD-RSH-CAM by −0.040 eV (−1.2%).", "DD-RSH-CAM's share of exact exchange comes from the electronic permittivity in r²SCAN, and wasn't made self-consistent. Fitted to the screening in the random-phase approximation on r²SCAN's bands, its inverse range is 1.21 Å⁻¹.", "The search can still miss a lower structure. In 91 settled defects of a random sample, twelve further random starting structures at each charge that they held lowered the least energy at some Fermi level by over 0.1 eV in 11, in r²SCAN's first supercell. The median of those falls was 0.4 eV (17% of the gap), and the largest 1.9 eV. Counting unstable charges too, 27 of 424 states fell by over 0.1 eV. This record's values include no such further random structures.", "To scale any error here, 0.1 eV is 3.8% of this crystal's gap in HSE06. The tests and other runs of ours that the methods' notes cite mostly used earlier builds of the programs."], "on r²SCAN": ["Aligned by the mean electrostatic potential, HSE06's valence-band top lies 0.35 eV below r²SCAN's, and its conduction-band bottom 0.17 eV above r²SCAN's, whose gap is 2.12 eV with the supercell's settings. Unless it is said below, a deep level stays put while those edges move, so its depth changes by that edge's shift.", "With r²SCAN, VASP also relaxed the states that are stable or nearly so in a larger supercell, of 96 atoms whose images lie 14.1 Å apart, and corrected them likewise. That changed their energies by −0.03 eV at +2, −0.04 eV at +1 and −0.04 eV at 0. The results include those changes, while the structures and the relaxation that follows a capture are the first cell's. Any other charge takes the change of the nearest one that was repeated. Counting from the valence-band top, the first cell alone gave (+2/+1) at 1.17 eV; (+1/0) at 1.56 eV.", "At a charge of +2, it has 4 Se at 2.55 Å, where Zn had 4 Se at 2.46 Å. At a charge of +1, with one unpaired electron and 90% of the atoms' spin on one Sn and four Se, it has 4 Se at 2.71 Å, where Zn had 4 Se at 2.46 Å. At a charge of 0, it has 4 Se at 2.84 Å, where Zn had 4 Se at 2.46 Å.", "These energies put the crystal 14 meV per atom above its competing phases of other formulas, which is within the functional's error, so it is taken as level with them, which narrows the chemical potentials' range or fixes them.", "The atoms then move, by 3.3 amu^½ Å in mass-weighted distance, and give 0.62 eV to phonons, so the emission peaks at 0.86 eV. Of that relaxation, 0.10 eV is the correction for the cell's size, mostly for the ions' polarisation beyond it. The motion and its forces are only those within the cell. By the forces that set off that motion, the phonons' mean energy is 25 meV, and so the Huang–Rhys factor is 25. That makes the band 0.29 eV wide at half its height in the cold, and 0.44 eV at 300 K. The two states' parabolas cross 0.30 eV up, which is the classical barrier to capture without light. Any error in HSE06's gap passes into these energies. Stiff modes rule the phonons' mean energy, so the Huang–Rhys factor is a lower bound. In our tests of an earlier version of this method in GaN, emission peaks were 0.15 to 0.9 eV too low, or 4 to 26% of its gap.", "With the Fermi level at the valence-band top, the formation energy is 11.31 eV at a charge of −3 and 15.16 eV at −4. By these runs those charges are never stable, and in a larger cell the defect may not keep them.", "With the Fermi level less than 0.67 eV above the valence-band top its energy is below zero, so it would form until it had pushed the Fermi level back.", "HSE06 often makes so wide a gap too narrow, by a few tenths of an eV or, in the widest, by over 2 eV, so levels may lie further from one edge or both than is given, and one just inside the true gap may be missed. The edges' error also passes into the formation energies of charged states, and of those with a shallow or localised carrier.", "The chemical potentials rest on energies at 0 K in r²SCAN, by our DFT code, of the elements, the host and any competing phases, each relaxed within its symmetry and searched for lower magnetic states in small cells. Those phases were picked from lists of known and predicted crystals by earlier calculations and learned potentials' estimates, so one may have been missed. Unmeasured cells that seem to be only the host with a little of the guest weren't counted.", "The formation energy depends only on the difference between the two chemical potentials, and other pairs may give the same."], "on HSE06": ["Our DFT code then relaxed the perfect cell and seven of the defect's structures in HSE06, on the same lattice. The perfect cell's atoms hardly moved. The valence-band top and the gap of 2.64 eV are HSE06's by our DFT code for the crystal's own cell, whose atoms were relaxed likewise, but on a k-mesh and with its symmetry kept. That hardly changed the gap.", "At each structure's end our DFT code searched for a lower electronic state, with the net spin free. The atoms were held in that search, so it can miss a state that is lower only once they have moved. For the states that count it found none more than 0.03 eV lower.", "With r²SCAN, VASP also relaxed the states that are stable or nearly so in a larger supercell, of 96 atoms whose images lie 14.1 Å apart, and corrected them likewise. That changed their energies by −0.03 eV at +2, −0.04 eV at +1 and −0.04 eV at 0. HSE06 wasn't run in that cell, and its energies at those charges are given the same changes. Any other charge takes the change of the nearest one that was repeated.", "As the Fermi level rises through the gap, the defect's charge goes from +2 to +1, then 0. (+2/+1) lies 1.28 eV above the valence-band top and 1.36 eV below the conduction-band bottom. (+1/0) lies 1.59 eV above the valence-band top and 1.05 eV below the conduction-band bottom. No negative state was found to be stable in the gap.", "Counting from the valence-band top, the study from r²SCAN's energies, in the same gap, has (+2/+1) at 1.16 eV; (+1/0) at 1.56 eV.", "At a charge of +2, it has 4 Se at 2.55 Å, where Zn had 4 Se at 2.46 Å. At a charge of +1, with one unpaired electron and 82% of the atoms' spin on one Sn and four Se, it has 4 Se at 2.67 Å, where Zn had 4 Se at 2.46 Å. At a charge of 0, it has 4 Se at 2.82 Å, where Zn had 4 Se at 2.46 Å.", "The defect's own relaxation in HSE06 gained 0.01 eV at +2, 0.01 eV at +1, 0.00 eV at 0, 0.01 eV at −1, 0.02 eV at −2, 0.02 eV at −3 and 0.02 eV at −4.", "At a charge of +2 the defect can capture an electron from the conduction-band bottom, which frees 1.36 eV. The atoms then move, by 2.9 amu^½ Å in mass-weighted distance, and give 0.56 eV to phonons, so the emission peaks at 0.80 eV. Of that relaxation, 0.10 eV is the correction for the cell's size, mostly for the ions' polarisation beyond it. The motion and its forces are only those within the cell. By the forces that set off that motion, the phonons' mean energy is 25 meV, and so the Huang–Rhys factor is 22. That makes the band 0.28 eV wide at half its height in the cold, and 0.42 eV at 300 K. The two states' parabolas cross 0.28 eV up, which is the classical barrier to capture without light. Any error in HSE06's gap passes into these energies. Stiff modes rule the phonons' mean energy, so the Huang–Rhys factor is a lower bound. This hybrid's light, as it's calculated here, wasn't checked against measurement.", "HSE06 often makes so wide a gap too narrow, by a few tenths of an eV or, in the widest, by over 2 eV, so levels may lie further from one edge or both than is given, and one just inside the true gap may be missed."], "on DD-RSH-CAM": ["Our DFT code then relaxed the perfect cell and seven of the defect's structures in DD-RSH-CAM, on the same lattice. The perfect cell's atoms moved by up to 0.02 Å, which gained 0.03 eV, and the defect's structures were given the same moves beforehand. The valence-band top and the gap of 3.37 eV are DD-RSH-CAM's by our DFT code for the crystal's own cell, whose atoms were relaxed likewise, but on a k-mesh and with its symmetry kept. That widened the gap by 0.01 eV. DD-RSH-CAM's share of exact exchange falls from 100% at short range to 17% at long range, which is the inverse of the crystal's electronic permittivity, and is half way between at 0.4 Å.", "At each structure's end our DFT code searched for a lower electronic state, with the net spin free. The atoms were held in that search, so it can miss a state that is lower only once they have moved. For the states that count it found none more than 0.03 eV lower.", "With r²SCAN, VASP also relaxed the states that are stable or nearly so in a larger supercell, of 96 atoms whose images lie 14.1 Å apart, and corrected them likewise. That changed their energies by −0.03 eV at +2, −0.04 eV at +1 and −0.04 eV at 0. DD-RSH-CAM wasn't run in that cell, and its energies at those charges are given the same changes. Any other charge takes the change of the nearest one that was repeated.", "As the Fermi level rises through the gap, the defect's charge goes from +2 to +1, then 0. (+2/+1) lies 1.72 eV above the valence-band top and 1.65 eV below the conduction-band bottom. (+1/0) lies 2.03 eV above the valence-band top and 1.34 eV below the conduction-band bottom. No negative state was found to be stable in the gap (though the crossing (0/−1) lies only 0.25 eV inside the conduction band).", "Counting from the valence-band top, the study from r²SCAN's energies, in HSE06's gap of 2.6 eV, has (+2/+1) at 1.16 eV; (+1/0) at 1.56 eV.", "At a charge of +2, it has 4 Se at 2.54 Å, where Zn had 4 Se at 2.47 Å. At a charge of +1, with one unpaired electron and 84% of the atoms' spin on one Sn and four Se, it has 4 Se at 2.68 Å, where Zn had 4 Se at 2.47 Å. At a charge of 0, it has 4 Se at 2.82 Å, where Zn had 4 Se at 2.47 Å.", "At a charge of −2 it can rearrange, but the best such structure that was found misses being stable by 0.38 eV where it comes nearest: it has 1 Zn at 2.64 Å, 3 Se at 2.79 to 3.04 Å and 1 Mg at 3.40 Å, where Zn had 4 Se at 2.47 Å (of which 1 Se is now 3.27 Å away), and lies 0.8 Å off the site, and one Se atom has moved 1.2 Å away from the defect's site.", "The defect's own relaxation in DD-RSH-CAM gained 0.01 eV at +2, 0.02 eV at +1, 0.01 eV at 0, 0.01 eV at −1, 0.04 eV at −2, 0.04 eV at −3 and 0.06 eV at −4.", "At a charge of +1 the defect can capture a hole from the valence-band top, which frees 1.72 eV. The atoms then move, by 3.1 amu^½ Å in mass-weighted distance, and give 0.58 eV to phonons, so the emission peaks at 1.14 eV. Of that relaxation, 0.11 eV is the correction for the cell's size, mostly for the ions' polarisation beyond it. The motion and its forces are only those within the cell. By the forces that set off that motion, the phonons' mean energy is 23 meV, and so the Huang–Rhys factor is 26. That makes the band 0.27 eV wide at half its height in the cold, and 0.42 eV at 300 K. The two states' parabolas cross 0.56 eV up, which is the classical barrier to capture without light. Any error in DD-RSH-CAM's gap passes into these energies. Stiff modes rule the phonons' mean energy, so the Huang–Rhys factor is a lower bound. This hybrid's light, as it's calculated here, wasn't checked against measurement."]}, "run_times": ["HSE06 single point, with a search for lower states, in our DFT code, 2 runs (48 atoms): 113 to 353 s each on 8 vCPUs (AMD EPYC).", "HSE06 relaxation, with a search for lower states, in our DFT code, 8 runs (48 atoms): 54 to 1,036 s each on 8 vCPUs (AMD EPYC, Intel Xeon).", "HSE06 band edges of the host in our DFT code (8 atoms): 8 s on 16 vCPUs (AMD EPYC).", "HSE06 relaxation of the host's own cell in our DFT code (8 atoms): 14 s on 8 vCPUs (AMD EPYC).", "HSE06 band edges of the host in our DFT code (8 atoms): 13 s on 8 vCPUs (AMD EPYC).", "DD-RSH-CAM single point, with a search for lower states, in our DFT code, 2 runs (48 atoms): 151 to 198 s each on 8 vCPUs (AMD EPYC).", "DD-RSH-CAM relaxation, with a search for lower states, in our DFT code, 8 runs (48 atoms): 108 to 1,166 s each on 8 vCPUs (AMD EPYC, Intel Xeon).", "DD-RSH-CAM band edges of the host in our DFT code (8 atoms): 13 s on 16 vCPUs (AMD EPYC).", "DD-RSH-CAM relaxation of the host's own cell in our DFT code (8 atoms): 32 s on 8 vCPUs (Intel Xeon).", "DD-RSH-CAM band edges of the host in our DFT code (8 atoms): 18 s on 8 vCPUs (Intel Xeon).", "HSE06 single point of a reference in our DFT code, 2 runs (2 atoms): 12 to 15 s each on 8 vCPUs (AMD EPYC).", "r²SCAN single point, with a search for lower states, in our DFT code, 4 runs (48 atoms): 40 to 326 s each on 8 vCPUs (AMD EPYC, Intel Xeon).", "r²SCAN single point of a reference in our DFT code, 2 runs (2 atoms): 4 s each on 8 vCPUs (AMD EPYC).", "G₀W₀ of the host in our DFT code (8 atoms): 21 s on 16 vCPUs (Intel Xeon).", "G₀W₀ of a doped supercell in our DFT code, 2 runs (48 atoms): 127 to 136 s each on 16 vCPUs (AMD EPYC)."]}